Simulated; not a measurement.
{"formula": "Ce3AuS6", "space_group": "Cmc2_1", "property": "relaxed structure and formation energy", "method": {"name": "r²SCAN", "program": "dft", "known_error": "On compounds other than oxides and halides in our tests, it missed measured formation enthalpies by 0.06 eV per atom and volumes by 1.6% on average. Its competing phases and elements may have used any of our builds. Put on one zero, their energies agreed within 0.13 meV per atom in nine of ten, but about one magnetic run in fifty ended in another state."}, "notes": ["The values with spin–orbit coupling rest on a further run, with no atom moved and the spins started along c. All the others leave it out.", "The hull is built from a list of measured and predicted phases of these elements, in the same method. Most of those were relaxed by a learned potential and then loosely by DFT, which in a few left the potential's cell as it was.", "In our tests the cohesive energies of 22 transition metals missed by 0.4 eV per atom on average, and a compound carries its elements' errors in proportion.", "A label such as Ce1 counts that element's sites, in the structure's order.", "The formation energy is relative to fcc Ce, fcc Au and orthorhombic S₈.", "Our list of phases has no other structure of this formula, so none was compared.", "r²SCAN leaves the 4f electron of trivalent Ce at the Fermi level, which can make an insulator a metal. A partly filled 4f shell has several states in r²SCAN, and a calculation can end in one that is up to 0.1 eV per atom above the lowest.", "Beside the open 4f shell of trivalent Ce, Eu or Yb, the gap in r²SCAN usually opens at the 4f levels, and was 4 to 8 times too narrow in our tests on five oxides.", "r²SCAN can choose the wrong magnetic order, or give one to a crystal that really has none.", "The moment on Ce is the spin alone, without the orbital moment, which opposes the spin and is usually larger."], "caution": "Some of these results are doubtful; see the notes after them.", "values": {"formation_energy_eV_per_atom": -1.807, "energy_above_hull_meV_per_atom": 70, "cohesive_energy_eV_per_atom": 5.11, "band_gap_eV": 0.16, "gap_is_direct": false, "least_direct_gap_eV": 0.17, "density_g_per_cm3": 5.63, "volume_Å3_per_atom": 23.88, "magnetic_order": "antiferromagnetic", "kind_of_order_is_decided_in_this_method": false, "net_moment_μB_per_formula_unit": 0.0, "formation_energy_with_spin_orbit_eV_per_atom": -1.808, "band_gap_with_spin_orbit_eV": 0.13, "dimensions_of_bonding": 3, "is_polar": true, "nearest_neighbours_Å": {"Au–S": 2.42, "Ce–S": 2.73}, "neighbours": {"Ce1": "7 S at 2.73 to 2.86 Å", "Ce2": "7 S at 2.79 to 2.94 Å", "Au": "4 S (1 at 2.42, 2 at 2.53 and 1 at 2.54 Å) [AuS₄ tetrahedron, angles 96 to 124°]", "S1 and S4": "1 Au at 2.42 to 2.53 Å and 3 Ce at 2.73 to 2.84 Å", "S2": "1 Au at 2.54 Å and 4 Ce (2 at 2.93 and 2 at 2.94 Å)", "S3": "4 Ce (1 at 2.80, 2 at 2.81 and 1 at 2.86 Å)"}, "shortest_distances_of_other_pairs_Å": {"Ce–Au": 3.55, "Ce–Ce": 3.88}, "lowest_mixture_of_other_formulas": [{"formula": "Ce3S5", "space_group": "Pnma", "share_of_atoms": 0.8, "formation_energy_eV_per_atom": -2.314, "structure_is_by_analogy": true}, {"formula": "AuS", "space_group": "C2/m", "share_of_atoms": 0.2, "formation_energy_eV_per_atom": -0.126, "structure_is_from": "our own calculations"}], "energy_above_that_mixture_meV_per_atom": 70}, "structure": {"cell": {"a": 10.839, "b": 13.347, "c": 6.603}, "sites": [["Ce", "4a", 0, 0.1083, 0], ["Ce", "8b", 0.1789, 0.3974, 0.0896], ["Au", "4a", 0, 0.2992, 0.6262], ["S", "4a", 0, 0.2732, 0.2633], ["S", "4a", 0, 0.4707, 0.7928], ["S", "8b", 0.1596, 0.0283, 0.2922], ["S", "8b", 0.1766, 0.2278, 0.831]], "relaxed_in": "r²SCAN", "before_relaxation": {"source": "a calculated one from the Alexandria database", "space_group": "Cmc2_1", "cell": {"a": 10.852, "b": 13.415, "c": 6.566}, "sites": [["Ce", "4a", 0, 0.1085, 0], ["Ce", "8b", 0.1795, 0.3966, 0.0863], ["Au", "4a", 0, 0.3023, 0.6369], ["S", "4a", 0, 0.2767, 0.2643], ["S", "4a", 0, 0.4728, 0.7994], ["S", "8b", 0.1612, 0.0267, 0.2917], ["S", "8b", 0.1799, 0.2283, 0.831]]}}, "notes_on_the_results": {"notes": ["DFT reaches this structure both by itself and after a learned potential has taken the relaxation's first steps. No distortion of lower symmetry was looked for, except any that an order of spins or orbitals brings, so the crystal may be unstable against one.", "Through its 7 S, Ce1 shares edges with 8 Ce and 1 Au, and corners with 2 Ce and 1 Au. Through its 7 S, Ce2 shares a face with 1 Ce, edges with 5 Ce and 1 Au, and corners with 5 Ce and 3 Au. Through its 4 S, Au shares edges with 3 Ce, and corners with 7 Ce.", "The magnetic order is undecided, since the lowest states are too close to rank with confidence.", "The band gap is indirect, from the zone-boundary point k = (0, 1, 0) to the zone-boundary point k = (0.5, 0.5, 0.5). The least direct gap lies at a point near k = (0.63, 0.13, 0). Here k is in the reciprocal axes of the conventional cell.", "Spin–orbit coupling changes the gap by at most a third, and on average narrows the direct gaps by under a third of the least one, so the bands are taken not to be inverted by it."]}, "run_times": {"relaxation_and_ground_state": ["The learned potential PET-MAD, first guess at the structure, which DFT may not use (20 atoms): 12 s on 4 vCPUs (AMD EPYC).", "r²SCAN single point, 3 runs (20 atoms): from 35 s (64 k-points, light settings) to 58 s (24 k-points, spin-polarised) on 4 vCPUs (Intel Xeon), summing to 2.5 min.", "r²SCAN single point, 20 runs (spin-polarised): from 33 s (20 atoms, 64 k-points, light settings) to 4.3 min (40 atoms, 32 k-points, light settings) on 16 vCPUs, summing to 25 min.", "r²SCAN relaxation, 2 runs (20 atoms, spin-polarised): 33 s (48 k-points, 9 steps) and 82 s (36 k-points, 6 steps) on 16 vCPUs.", "r²SCAN single point with band energies, 3 runs (20 atoms, spin-polarised): from 37 s (32 k-points, bands at 15 k-points) to 3.6 min (90 k-points, bands at 106 k-points) on 16 vCPUs, summing to 5.0 min.", "r²SCAN+SOC single point with band energies, 2 runs (20 atoms, 32 k-points): 34 s (with a search for the band edges over many further k-points) and 82 s (bands at 15 k-points) on 16 vCPUs.", "Together these used 9.3 vCPU-hours."]}}